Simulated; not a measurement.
{"formula": "ZrNiZn2", "space_group": "Pmmn", "property": "relaxed structure and formation energy", "method": {"name": "r²SCAN", "program": "dft", "known_error": "On alloys and other crystals with few anions or none in our tests, it missed measured formation enthalpies by 0.05 eV per atom and volumes by 1.5% on average. Its competing phases and elements may have used any of our builds. Put on one zero, their energies agreed within 0.13 meV per atom in nine of ten, but about one magnetic run in fifty ended in another state."}, "notes": ["A learned potential took the relaxation's first steps, and DFT finished it. No distortion of lower symmetry was looked for, except any that an order of spins or orbitals brings, so the crystal may be unstable against one.", "The hull is built from a list of measured and predicted phases of these elements, in the same method. Most of those were relaxed by a learned potential and then loosely by DFT, which in a few left the potential's cell as it was.", "In our tests the cohesive energies of 22 transition metals missed by 0.4 eV per atom on average, and a compound carries its elements' errors in proportion.", "The states at the Fermi level are averaged over about 0.1 eV.", "The formation energy is relative to ω-Zr (lower in r²SCAN than its usual form), ferromagnetic fcc Ni and hcp Zn."], "structure": {"origin_choice": 2, "cell": {"a": 4.061, "b": 5.322, "c": 5.621}, "sites": [["Zr", "2a", 0.25, 0.25, 0.0767], ["Ni", "2b", 0.25, 0.75, 0.2351], ["Zn", "4e", 0.25, 0.4998, 0.6266]], "relaxed_in": "r²SCAN", "before_relaxation": {"source": "a calculated one from the Alexandria database", "space_group": "Pmmn", "origin_choice": 2, "cell": {"a": 4.092, "b": 5.381, "c": 5.698}, "sites": [["Zr", "2a", 0.25, 0.25, 0.0762], ["Ni", "2b", 0.25, 0.75, 0.2316], ["Zn", "4e", 0.25, 0.502, 0.6294]]}}, "values": {"formation_energy_eV_per_atom": -0.35, "energy_above_hull_meV_per_atom": 36, "cohesive_energy_eV_per_atom": 3.67, "band_gap_eV": 0.0, "states_at_fermi_level_per_eV_per_atom": 0.57, "unenhanced_sommerfeld_coefficient_mJ_per_K2_per_mol_of_atoms": 1.35, "density_g_per_cm3": 7.67, "volume_Å3_per_atom": 15.19, "magnetic_order": "none", "dimensions_of_bonding": 3, "is_polar": false, "nearest_neighbours_Å": {"Zn–Zn": 2.48, "Ni–Zn": 2.55, "Zr–Ni": 2.68}, "neighbours": {"Zr": "4 Ni (2 at 2.68 and 2 at 2.81 Å), 6 Zn (2 at 2.86 and 4 at 2.95 Å) and 4 Zr at 3.46 Å [2 more Zn at 3.36 Å]", "Ni": "6 Zn (4 at 2.55 and 2 at 2.57 Å) and 4 Zr (2 at 2.68 and 2 at 2.81 Å)", "Zn": "4 Zn (2 at 2.48 and 2 at 2.66 Å), 3 Ni (2 at 2.55 and 1 at 2.57 Å) and 3 Zr (1 at 2.86 and 2 at 2.95 Å)"}, "lowest_mixture_of_other_formulas": [{"formula": "Zr2Ni2Zn3", "space_group": "C2/m", "share_of_atoms": 0.438, "formation_energy_eV_per_atom": -0.417, "structure_is_by_analogy": true}, {"formula": "ZrNi2Zn3", "space_group": "P6/mmm", "share_of_atoms": 0.375, "formation_energy_eV_per_atom": -0.357, "structure_is_from": "Alexandria"}, {"formula": "ZrZn2", "space_group": "Fd-3m", "share_of_atoms": 0.188, "formation_energy_eV_per_atom": -0.374, "structure_is_from": "the Materials Project"}], "energy_above_that_mixture_meV_per_atom": 36}, "notes_on_the_results": {"notes": ["Another structure of this formula, one from Alexandria in space group Cmcm, lies 13 meV per atom below the crystal. That structure has a formation energy of −0.363 eV per atom and 15.0 Å³ per atom, and is listed with 8 atoms in its primitive cell. On its own mesh of k-points, that structure's gap is zero in r²SCAN.", "No lower state came from starting with parallel or opposed spins."]}, "run_times": {"relaxation_and_ground_state": ["The learned potential PET-OMat, first guess at the structure, which DFT may not use (8 atoms): 8 s on 4 vCPUs (AMD EPYC).", "r²SCAN single point, 9 runs (8 atoms): from 11 s (384 k-points, light settings) to 29 s (280 k-points, spin-polarised, light settings) on 4 vCPUs (Intel Xeon), summing to 3.0 min.", "r²SCAN single point, 4 runs (16 atoms, spin-polarised, light settings): from 8 s (140 k-points) to 15 s (192 k-points) on 16 vCPUs (AMD EPYC), summing to 43 s.", "r²SCAN relaxation, 2 runs (8 atoms): 5 s (300 k-points, 6 steps) and 10 s (756 k-points, 5 steps) on 16 vCPUs (AMD EPYC).", "r²SCAN single point with band energies (8 atoms, 350 k-points, bands at 315 k-points): 9 s on 16 vCPUs (AMD EPYC).", "Together these used 30 vCPU-minutes."]}}